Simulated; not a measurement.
{"formula": "AgHg2AlTe4", "space_group": "I-42m", "property": "point defect", "of": {"defect": "La on Hg's site"}, "method": {"name": "DD-RSH-CAM supercell at one k-point, with the atoms held where r²SCAN+rVV10 left them after a search in PBEsol, and corrected for its size", "program": "VASP 6.6.1, with our DFT code for the band gap and the permittivities, and pydefect 0.10.1 for the correction", "known_error": "Seventeen donors' levels were 0.19 eV from measured ones on average, but the six deeper than 0.1 eV were 0.4 off and the worst 1.7."}, "notes": ["Charges from +1 to −1 were calculated, in a supercell of 48 atoms whose images lie 11.9 Å apart. There, at one mean-value k-point, away from Γ, VASP relaxed ten defect structures with PBEsol, and then, with r²SCAN+rVV10, the best at each charge that the defect held. A relaxation stops, often at its first step in the second functional, once it is predicted to gain under 4 meV more in the first or 8 meV in the second, and that gain is counted. One that runs out of steps may have up to 50 meV left. The size correction (after Kumagai and Oba) uses a static permittivity of 14.5 to 18.3 by axis.", "Where La has a partly filled d or f shell, its levels are less sure, since its structures and spins come from semilocal functionals, and a hybrid too can misplace such a shell.", "A shallow level's depth isn't the hybrid's own, since the model takes its mass and permittivity from the study in r²SCAN.", "The remaining notes are on the crystal's structure and ground state.", "The ground state's two gaps alone don't show whether spin–orbit coupling has inverted the bands.", "r²SCAN+rVV10 puts Cu's and Ag's filled d levels too high, so such a compound's gap is typically 0.6 to 1.1 eV too narrow, and can close.", "With spin–orbit coupling a gap in r²SCAN+rVV10 is usually too narrow, unless the bands are inverted, so it needn't be nearer the real one than the gap without."], "caution": "Some of these results are doubtful; see the notes after them.", "values": {"host_band_gap_eV": 1.21, "stable_charges": [1, 0], "transition_levels": [{"charges": "+1/0", "above_valence_band_eV": 1.21, "below_conduction_band_eV": 0.0, "kind": "shallow donor"}]}, "structure": {"cell": {"a": 6.433, "c": 12.531}, "sites": [["Ag", "2a", 0, 0, 0], ["Hg", "4d", 0, 0.5, 0.25], ["Al", "2b", 0, 0, 0.5], ["Te", "8i", 0.2401, 0.2401, 0.3834]], "relaxed_in": "r²SCAN+rVV10", "starting_structure": "a calculated one from the Alexandria database"}, "ground_state": {"method": "r²SCAN+rVV10", "program": "our DFT code", "energy_above_hull_meV_per_atom": 2, "magnetic_order": "none"}, "notes_on_the_results": {"notes": ["VASP then ran DD-RSH-CAM on three of the defect's structures and on the perfect cell, with the atoms held. Those are the states that were stable in r²SCAN or might become so, with any other spin that lay lowest in PBEsol but that neither of the two could hold, and the hybrid hasn't tested any other charge. The valence-band top is the perfect cell's highest level, moved by r²SCAN's step from its k-point to the true top, and the gap of 1.2 eV is DD-RSH-CAM's by our DFT code. These values leave out spin–orbit coupling, which narrows the ground state's gap by 0.21 eV. DD-RSH-CAM's share of exact exchange falls from 100% at short range to 10% at long range, which is the inverse of the crystal's electronic permittivity, and is half way between at 0.4 Å.", "As the Fermi level rises through the gap, the defect's charge goes from +1 to 0. (+1/0) is shallow: no deeper state of its electron was found, and a hydrogen-like model with a calculated band mass of 0.084 free-electron masses binds it by under 0.01 eV. No negative state was found to be stable in the gap (though the crossing (+1/−1) lies only 0.07 eV inside the conduction band).", "Counting from the valence-band top, the study from r²SCAN+rVV10's energies, in HSE06's gap of 1.0 eV, has (+1/0) shallow, under 0.01 eV from the conduction-band bottom by a hydrogen-like model.", "At a charge of +1, it has 6 Te at 3.06 to 3.52 Å, 1 Ag at 3.20 Å, 1 Hg at 3.38 Å and 1 Al at 3.43 Å, where Hg had 4 Te at 2.82 Å (of which 1 Te is now 4.49 Å away), and lies 2.1 Å off the site.", "At a charge of +1 it has moved so far that it is really an interstitial beside a vacancy. Only the nearest neighbours are listed, so longer bonds may be left out."]}, "run_times": {"this_property": ["Our DFT code, r²SCAN DFPT permittivity and Born charges with their ground state (8 atoms, 147 k-points, further k-points of its own for the field's response): 45 s on 16 vCPUs (AMD EPYC).", "Our DFT code, RPA@r²SCAN dielectric matrix at one q-point with its ground state (8 atoms, 4 k-points, 1,082 empty bands, 150 eV screening cutoff): 28 s on 16 vCPUs (AMD EPYC).", "Our DFT code, DD-RSH-CAM single point (8 atoms, 75 k-points): 78 s on 16 vCPUs (AMD EPYC).", "Our DFT code, DD-RSH-CAM's screened stand-in single point with band energies (8 atoms, 75 k-points, bands at 2 k-points): 1.7 min on 16 vCPUs (AMD EPYC).", "Our DFT code, r²SCAN single point, 2 runs (8 atoms): 5 s (32 k-points) and 15 s (147 k-points) on 4 vCPUs (AMD EPYC).", "Our DFT code, r²SCAN single point with band energies, 3 runs (8 atoms): from 11 s (75 k-points, bands at 4 k-points) to 24 s (5×5×5 k-mesh, bands at 61 k-points) on 4 vCPUs (AMD EPYC), summing to 50 s.", "Our DFT code, HSE06 single point with band energies (8 atoms, 75 k-points, bands at 2 k-points): 68 s on 16 vCPUs (AMD EPYC).", "Our DFT code, HSE06 single point (8 atoms, 75 k-points): 53 s on 16 vCPUs (AMD EPYC).", "Our DFT code, r²SCAN DFPT Γ-point phonons, permittivity and Born charges with their ground state (8 atoms, 147 k-points, further k-points of its own for the field's response): 84 s on 16 vCPUs (AMD EPYC).", "pydefect, finite-size charge corrections, 14 runs: 2 to 3 s each on 4 vCPUs (AMD EPYC), summing to 32 s.", "Its runs, timed or not, include those on the perfect crystal, and the semilocal search for the defect's structures."]}}